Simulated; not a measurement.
{"step": "AlClI3* → AlClI2* + I*", "face": "Ni₂Al₃(10-11)", "about": "Part of a network of reactions for the thermal atomic layer deposition of Ni2Al3 on itself. The slab was cut from the crystal at rev-vdW-DF2's lattice (a = 4.023, c = 4.895 Å), and is 8.5 Å thick, with its lowest 56% of atoms held and Al outermost. In rev-vdW-DF2 it had the lowest surface energy of 27 endings of 9 low-index faces that aren't polar, each in its smallest cell, at chemical potentials midway between those of the film's equilibria with its two neighbouring solids. In rev-vdW-DF2's tests of this slab with Cl, CO and an adatom, a finer k-mesh than the energies' moved an energy of adsorption by up to 0.01 eV (0.9%), a wider cell (where the site was the same) by 0.01 eV (0.9%), and more held layers by 0.04 eV (2.9%), where the percentages are of those energies' mean size.", "method": "Plane-wave PAW DFT in our DFT code. rev-vdW-DF2 made the structures and vibrations, from starts that learned potentials proposed, and r²SCAN+rVV10, optB88-vdW and RPBE are single points on those structures. optB88-vdW is close kin to rev-vdW-DF2, so their agreement shows little, and RPBE has no dispersion, so it binds large fragments too weakly. A star marks what is adsorbed. Each fragment is alone in its cell on a clean face, where a film that grows is crowded and rough. Energies are electronic, with no zero-point energy unless they say so. The slab is Al60Ni30, with its lowest 50 atoms held, in a cell of 1.21 nm² by 25 Å, with a dipole correction. Its k-mesh is 2×2 shifted for structures and 3×3 for energies, which are extrapolated from a Gaussian smearing of 0.2 eV. Each energy had a search for lower electronic states. rev-vdW-DF2's also tested for a magnet, and the other methods have spin only where it found one. Wavenumbers are with the slab held still, so by the reduced mass the stretch of a bond to one of its atoms is too low, by up to about half where that atom is much the lighter. Reactants and products are each at their lowest found, and apart, from runs that aren't among those timed here. Atoms count as bonded within 1.22 times the sum of their covalent radii plus 0.1 Å, and hollows of different stacking aren't told apart.", "search": "The learned potential PET-MAD began 18 scans and 40 guesses with the bonds half made, and refined the lowest, which it also tried at 24 other places. Another learned potential climbed from 32 copies of the lowest tops. DFT tried 3 of the lowest paths, and a lower one may exist. Moves between sites and conformers are taken to be faster than the step. One calculator jumped between all these structures, which is the likely cause of any warning on its trajectory's energy.", "known_errors": ["Against 15 barriers of small molecules on Ru, Rh, Ir and NiAl, derived from measurements (three are those of functionals that match molecular beams, one of them RPBE), the mean absolute error was 0.41 eV (46% of the mean size) in rev-vdW-DF2, 0.50 (55%) in r²SCAN+rVV10, 0.35 (39%) in optB88-vdW and 0.16 (18%) in RPBE. On average rev-vdW-DF2 put the 7 from the gas 0.56 eV (77%) too low, the 5 splittings on the surface 0.29 eV (31%) too low and the 3 recombinations 0.28 eV (22%) too high. In rev-vdW-DF2, 29 differences between them of over 0.2 eV (0.87 on average) were 58% off, and 86% had the right sign. So rev-vdW-DF2 missed our pass mark (0.2 eV and 25%, with differences under 50% off and 85% right in sign). RPBE met it. Trends between faces are barely tested. No measured case had a halogen, a precursor or a large ligand, or was on Mo or a silicide.", "In all 26 whole reactions that were checked against tabulated enthalpies (of metal halides, carbonyls and RuO₄), all four methods put the way from the gaseous precursor to the film too far uphill, by a mean 1.6 to 1.9 eV a molecule (47% to 57% of the mean size). Their spread doesn't show this error, and how it's shared among the steps is unknown.", "A random 162 steps were searched again on PET-MAD alone, about three times as hard and from another seed. In rev-vdW-DF2 its top was over 0.1 eV lower (about 14% of a typical barrier) in 24, and that much higher in 11. Only 10 of the lower ones were converged saddles that lead to the products, and those were at most 0.5 eV lower.", "As a test of the program alone, VASP made r²SCAN+rVV10 single points on the same structures for 1099 steps of smaller fragments without spin. Its barriers differed from our DFT code's by a mean 0.004 eV (0.6% of their mean size), and by at most 0.03."], "outcome": "On the lowest proposed path DFT found no saddle, and its start relaxed straight to the products. The top is no stationary point: DFT relaxed it with its reacting coordinates held where PET-MAD's path was highest, and with springs on any other bond within the adsorbate that was about to part.", "reaction_energy_eV": {"rev-vdW-DF2": -0.7, "r²SCAN+rVV10": -0.82, "optB88-vdW": -0.7, "RPBE": -1.02, "range": "0.32 eV, 40% of their mean size (0.12 eV without RPBE)", "signs": "agree"}, "in_rev-vdW-DF2": {"apart": {"AlClI3*": "Al to 1 Al; Cl to 1 Al; I to 1 Al (×3)", "AlClI2*": "Al to 1 Al; I to 1 Al (×2)", "I*": "I to 2 Al"}, "along_the_path": {"top": {"eV_against_the_top_on_the_structures_mesh": 0.0, "parting_Al1–I5_Å": 4.18, "bonded": "Al to 1 Al; Cl to 1 Al; I to 1 Al (×3)"}, "after": {"eV_against_the_top_on_the_structures_mesh": -0.05, "parting_Al1–I5_Å": 4.78, "bonded": "Al to 2 Al; Cl to 1 Al; I to 1 Al (×2); I to 2 Al"}}, "at_the_top": {"bonds_to_the_slab_Å": {"Al1–Al(s)": [2.61], "Cl2–Al(s)": [2.36], "I3–Al(s)": [2.7], "I4–Al(s)": [2.69], "I5–Al(s)": [2.66]}, "own_bonds_Å": {"Al1–Cl2": 2.43, "Al1–I3": 3.08, "Al1–I4": 3.12}, "bader_charge_e": -2.31, "bader_charges_e": {"Al1": 0.67, "Cl2": -0.89, "I3": -0.69, "I4": -0.69, "I5": -0.7}, "work_function_eV": {"clean": 3.87, "with_it": 4.49}, "largest_move_of_a_slab_atom_Å": 0.31, "wavenumbers_cm-1": "6i 24 29 32 37 38 57 85 96 105 112 127 150 200 270", "structure_Å": "Al1 0.00 0.00 2.45; Cl2 2.34 0.65 2.48; I3 0.31 -3.05 2.80; I4 -0.77 3.01 2.78; I5 -4.01 -1.15 2.62; Al(s) -0.52 -0.08 -0.11; Al(s) 2.20 0.44 0.13; Al(s) 0.33 -2.71 0.12; Al(s) -1.14 2.59 0.15; Al(s) -3.14 -0.75 0.13"}}, "notes": ["In rev-vdW-DF2, r²SCAN+rVV10, optB88-vdW, RPBE the top lies below the reactants or the products, so the barrier is at least the rise to the higher of those."], "run_times": ["a search for a fragment's poses with the learned potential PET-MAD (95 atoms): 773 s on 16 vCPUs (Intel Xeon).", "a search for a step's saddles with the learned potential PET-MAD (95 atoms): 940 s on 16 vCPUs (Intel Xeon).", "rev-vdW-DF2 search for a saddle and its ends in our DFT code, with the learned potential PET-MAD choosing the steps, 2 runs (95 atoms): 539 to 972 s each on 16 vCPUs (AMD EPYC, Intel Xeon).", "rev-vdW-DF2 relaxation of a slab in our DFT code (90 atoms): 31 s on 16 vCPUs (AMD EPYC).", "rev-vdW-DF2 single point on a slab in our DFT code, with a search for lower electronic states, 3 runs (90 to 95 atoms): 43 to 650 s each on 16 vCPUs (AMD EPYC, Intel Xeon).", "r²SCAN+rVV10 single point on a slab in our DFT code, with a search for lower electronic states, 2 runs (90 to 95 atoms): 135 to 143 s each on 16 vCPUs (AMD EPYC).", "optB88-vdW single point on a slab in our DFT code, with a search for lower electronic states, 2 runs (90 to 95 atoms): 32 to 60 s each on 16 vCPUs (AMD EPYC).", "RPBE single point on a slab in our DFT code, with a search for lower electronic states, 2 runs (90 to 95 atoms): 42 to 127 s each on 16 vCPUs (AMD EPYC, Intel Xeon).", "searches for saddles and their ends with a learned potential, and not DFT (95 atoms): 21 s on one shared H100.", "rev-vdW-DF2 force constants of an adsorbate by finite differences in our DFT code (95 atoms): 357 s on 16 vCPUs (AMD EPYC)."]}